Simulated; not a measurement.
{"material": "amorphous SiO₂/largely crystalline HfO₂ with an oxide layer of 75% W and 25% Nb", "family": "dipole layers between amorphous silica and largely crystalline hafnia", "design": {"dopant": "W", "codopant": "Nb", "share": 25}, "added_cations_1e14_per_cm2": {"Nb": 1.81, "W": 5.44}, "method": "Learned potentials made this structure. NEP89 quenched the two films, and PET-MAD relaxed them, and then, with every mass set to 25 u, melted the middle of the stack at 5000 K, held it at 3200 K for 4.5 ps, cooled it to 1400 K in 9 ps and then to 100 K, and relaxed it. r²SCAN at 500 eV (PAW, Γ point, dipole correction) then relaxed it for up to 12 steps, towards 0.12 eV/Å. Atoms tagged 0 stayed where the potentials put them, and those tagged 2 moved as one body. The undoped stacks' and crystalline oxides' values were calculated beforehand in the DFT code, with the same PAW files. A threshold shift is the vacuum step of a blank, which is the same stack with a layer of HfO₂, less this stack's.", "check_against_measurements": "This method missed its check: for six elements, differences between mean shifts were 0.32 V off, where 0.25 was allowed and predicting no change gives 0.44. That supports a large change's direction, and not its size. The other quantities are unchecked. No measured shift was compared for Nb. No measured shift was compared for W.", "limits": "There is no silicon channel, gate metal or fixed charge, and the layer was put at the interface by hand. The potentials have no explicit long-range electrostatics. PET-MAD's energies favour large dipoles more than r²SCAN's do, so it probably exaggerates differences between layers. The slab's free faces can set its gap. The melt's height is fixed by an assumed volume for each oxide, which the added thickness mostly repeats.", "note": "This is one small glass. Its step scatters from glass to glass by 0.6 to 1.2 V, depending on the layer, so only the mean of many is a prediction. A state's shares are as the DFT code divides it among the atoms, and another division would give other shares.", "zero_of_the_shifts": "The blank only adds HfO₂ to HfO₂, which should shift nothing, yet its vacuum step lies 0.26 ± 0.05 V from that of the stack with no layer, for an unknown cause. So the zero of these shifts is unsure by about that much, and those from the blank were mostly more negative than the measured ones. This layer's mean shift is negative from the blank and positive from the stack with no layer, so the calculation doesn't show which way it moves a threshold.", "threshold_shift_of_all_cells_V": {"mean": -0.154, "standard_error": 0.077, "cells": 127, "mean_from_the_stack_with_no_layer": 0.11}, "r2SCAN": {"vacuum_step_hafnia_less_silica_eV": -2.107, "slab_gap_eV": 2.742, "highest_filled_state_shares": {"O": 0.97, "Si": 0.0, "Hf": 0.0, "W": 0.02, "Nb": 0.0}, "lowest_empty_state_shares": {"O": 0.34, "Si": 0.0, "Hf": 0.01, "W": 0.2, "Nb": 0.45}, "threshold_shift_V": 0.685, "largest_force_left_eV_per_angstrom": 0.065, "dopants": {"Nb": {"effective_coordination_number": 5.73, "oxygen_bond_angstrom": 1.976, "share_of_its_oxygens_on_Si": 0.09, "share_of_its_oxygens_on_Hf": 0.55}, "W": {"effective_coordination_number": 3.94, "oxygen_bond_angstrom": 1.789, "share_of_its_oxygens_on_Si": 0.13, "share_of_its_oxygens_on_Hf": 0.35}}, "Si_O_Si_bridges": 46, "oxygens_on_one_Si": 4, "O_O_bonds": 0}, "structure_from_the_learned_potentials": {"cell_angstrom": [10.5, 10.5, 31.0], "elements": "O O Si O O O O O O Si Si O Si Si Si O O O Si O O O Si O O O Si Si O O Si O O O Si O Si O O Si O O O O O Si O Si O Si Si O O Si Si Si O O O O O Si O O O O Si Si O O O O Hf Hf O Hf O O Hf O Hf O O Hf Hf O Hf O Hf O O O O O O Hf O O O O O Hf O Hf O O Hf Hf O O Hf O O O O O O O O O Hf O O O O Hf O O Hf Hf Hf O O Hf O Hf Hf O O O O O Hf O W O O W W W O O O O O W O O O O O Nb O O O O O O O W O O O O Nb", "tags": "1000010001111101010001000001111010010001110111011001110010010001001010101112121211112221212222111111221111212121222121221211221211112222222211221111111111111111111111111111111", "positions_angstrom": [[5.108, 4.432, 10.387], [2.27, 1.735, 8.634], [4.449, 5.534, 6.437], [8.019, 7.15, 5.444], [8.524, 3.012, 6.669], [10.486, 5.406, 10.655], [5.318, 6.712, 5.696], [0.569, 9.319, 8.884], [6.514, 10.289, 7.934], [2.809, 0.73, 9.797], [2.031, 8.116, 12.17], [5.748, 8.817, 9.968], [1.538, 3.019, 12.339], [1.6, 0.32, 12.522], [6.81, 8.898, 8.752], [1.39, 4.384, 13.194], [5.598, 1.404, 6.071], [8.33, 9.027, 9.373], [6.651, 0.181, 6.336], [6.735, 7.722, 7.642], [9.37, 0.597, 8.088], [3.132, 0.4, 13.053], [8.494, 4.187, 7.781], [1.124, 5.967, 8.56], [9.398, 8.479, 7.135], [2.342, 7.92, 7.413], [1.857, 1.486, 7.046], [10.112, 3.863, 10.333], [4.145, 1.11, 10.627], [2.071, 6.946, 13.289], [4.307, 5.494, 11.302], [7.057, 4.287, 8.482], [3.958, 5.176, 12.854], [2.818, 5.676, 6.343], [5.484, 4.293, 8.826], [1.638, 0.491, 10.898], [4.62, 2.615, 6.569], [8.17, 0.663, 5.899], [8.886, 5.684, 7.365], [5.126, 8.398, 11.407], [9.876, 6.871, 18.029], [5.946, 9.248, 12.555], [1.88, 10.378, 6.815], [5.28, 6.791, 11.401], [0.974, 3.12, 10.815], [1.336, 6.157, 10.157], [4.791, 5.529, 8.032], [2.561, 5.444, 13.62], [3.525, 8.598, 11.696], [1.972, 9.331, 8.048], [1.638, 6.504, 7.093], [6.718, 2.176, 10.544], [0.853, 1.687, 13.036], [6.418, 0.09, 13.341], [9.27, 1.555, 6.765], [6.573, 7.714, 6.022], [1.262, 7.621, 10.83], [0.367, 1.914, 6.488], [4.869, 4.063, 5.837], [3.153, 2.813, 12.256], [4.868, 2.918, 8.171], [9.285, 6.987, 6.483], [3.149, 9.836, 9.04], [6.555, 3.776, 12.781], [9.59, 3.572, 8.809], [6.321, 9.27, 5.55], [4.021, 1.456, 12.211], [9.541, 9.507, 8.391], [1.13, 9.314, 12.823], [3.066, 2.214, 6.249], [2.826, 5.64, 10.586], [0.346, 6.641, 6.091], [4.895, 4.089, 21.41], [8.336, 4.093, 21.448], [10.115, 0.28, 21.863], [3.139, 0.573, 24.019], [6.648, 0.322, 21.859], [8.389, 9.665, 23.54], [4.835, 9.25, 21.462], [6.637, 7.26, 25.553], [10.3, 1.431, 20.056], [5.625, 5.055, 19.73], [10.071, 5.499, 21.891], [6.997, 4.427, 18.352], [10.138, 5.821, 24.03], [3.135, 4.446, 25.504], [8.392, 3.156, 25.126], [3.758, 9.126, 15.546], [4.89, 8.408, 25.124], [6.659, 5.526, 21.94], [1.39, 6.937, 23.738], [4.887, 1.691, 23.733], [4.889, 6.939, 23.735], [3.136, 9.697, 25.487], [6.679, 8.307, 21.752], [8.389, 9.468, 21.422], [4.929, 2.587, 19.884], [0.503, 3.152, 16.049], [10.021, 2.991, 21.352], [10.037, 8.234, 21.692], [10.137, 7.259, 25.553], [3.139, 5.82, 24.03], [3.188, 0.24, 21.887], [1.416, 4.126, 21.353], [4.996, 0.122, 19.983], [3.169, 2.98, 21.663], [6.638, 5.823, 24.027], [3.159, 1.455, 20.214], [10.142, 2.006, 25.546], [1.251, 5.527, 19.948], [8.389, 8.41, 25.125], [0.07, 1.407, 17.991], [8.394, 4.415, 23.547], [1.393, 1.69, 23.728], [1.384, 9.662, 23.54], [6.634, 2.874, 21.703], [6.641, 9.702, 25.496], [5.463, 4.111, 17.002], [4.894, 9.663, 23.541], [10.143, 4.449, 25.504], [1.316, 9.328, 21.473], [3.139, 2.003, 25.553], [8.38, 5.406, 19.895], [1.393, 0.209, 20.06], [4.884, 4.413, 23.547], [4.888, 3.156, 25.128], [6.101, 8.987, 17.259], [6.639, 4.449, 25.498], [2.904, 6.904, 19.936], [6.686, 6.823, 20.326], [10.099, 6.777, 20.218], [3.045, 8.225, 21.576], [8.387, 6.94, 23.736], [10.141, 0.571, 24.02], [6.639, 2.009, 25.549], [1.389, 8.406, 25.124], [6.639, 0.574, 24.021], [3.141, 7.257, 25.556], [10.138, 9.7, 25.495], [8.39, 1.69, 23.733], [8.958, 3.452, 14.107], [1.213, 8.004, 19.869], [1.391, 3.155, 25.126], [1.389, 4.411, 23.545], [8.387, 7.62, 17.442], [1.625, 0.617, 15.764], [2.899, 1.061, 18.149], [9.24, 3.04, 15.738], [1.625, 1.709, 17.057], [3.798, 4.776, 16.744], [2.832, 5.266, 15.209], [8.348, 0.494, 19.991], [1.498, 2.716, 19.857], [3.263, 5.511, 21.6], [6.448, 10.41, 14.957], [4.448, 8.25, 16.83], [5.447, 1.369, 12.948], [9.005, 3.375, 11.39], [8.523, 1.391, 15.956], [4.901, 7.65, 20.06], [7.761, 2.972, 19.531], [6.526, 1.444, 20.227], [3.257, 5.477, 18.249], [8.361, 4.185, 16.822], [6.529, 1.179, 17.981], [2.911, 3.207, 16.781], [4.712, 6.557, 16.285], [8.626, 9.488, 17.364], [7.002, 6.53, 18.099], [7.478, 2.548, 12.026], [7.806, 0.822, 12.879], [8.322, 8.065, 19.806], [3.257, 8.144, 18.144], [8.337, 7.223, 15.791], [7.211, 0.114, 16.717]]}, "structure_after_r2SCAN": {"cell_angstrom": [10.5, 10.5, 31.0], "elements": "O O Si O O O O O O Si Si O Si Si Si O O O Si O O O Si O O O Si Si O O Si O O O Si O Si O O Si O O O O O Si O Si O Si Si O O Si Si Si O O O O O Si O O O O Si Si O O O O Hf Hf O Hf O O Hf O Hf O O Hf Hf O Hf O Hf O O O O O O Hf O O O O O Hf O Hf O O Hf Hf O O Hf O O O O O O O O O Hf O O O O Hf O O Hf Hf Hf O O Hf O Hf Hf O O O O O Hf O W O O W W W O O O O O W O O O O O Nb O O O O O O O W O O O O Nb", "tags": "1000010001111101010001000001111010010001110111011001110010010001001010101112121211112221212222111111221111212121222121221211221211112222222211221111111111111111111111111111111", "positions_angstrom": [[5.101, 4.391, 10.387], [2.27, 1.735, 8.634], [4.449, 5.534, 6.437], [8.019, 7.15, 5.444], [8.524, 3.012, 6.669], [10.491, 5.369, 10.661], [5.318, 6.712, 5.696], [0.569, 9.319, 8.884], [6.514, 10.289, 7.934], [2.812, 0.727, 9.79], [2.019, 8.069, 12.176], [5.719, 8.778, 9.935], [1.527, 2.969, 12.315], [1.603, 0.271, 12.512], [6.81, 8.898, 8.752], [1.352, 4.348, 13.141], [5.598, 1.404, 6.071], [8.326, 9.031, 9.374], [6.651, 0.181, 6.336], [6.735, 7.722, 7.642], [9.37, 0.597, 8.088], [3.136, 0.356, 13.045], [8.494, 4.187, 7.781], [1.124, 5.967, 8.56], [9.398, 8.479, 7.135], [2.342, 7.92, 7.413], [1.857, 1.486, 7.046], [10.116, 3.832, 10.329], [4.145, 1.107, 10.628], [2.07, 6.896, 13.3], [4.295, 5.451, 11.295], [7.057, 4.287, 8.482], [3.946, 5.128, 12.849], [2.818, 5.676, 6.343], [5.484, 4.293, 8.826], [1.652, 0.46, 10.895], [4.62, 2.615, 6.569], [8.17, 0.663, 5.899], [8.886, 5.684, 7.365], [5.096, 8.35, 11.367], [9.886, 6.482, 17.841], [5.932, 9.196, 12.496], [1.88, 10.378, 6.815], [5.263, 6.748, 11.389], [0.978, 3.07, 10.791], [1.33, 6.128, 10.155], [4.791, 5.529, 8.032], [2.534, 5.379, 13.592], [3.504, 8.554, 11.683], [1.972, 9.331, 8.048], [1.638, 6.504, 7.093], [6.758, 2.119, 10.533], [0.852, 1.637, 13.023], [6.414, 0.02, 13.283], [9.27, 1.555, 6.765], [6.573, 7.714, 6.022], [1.244, 7.584, 10.839], [0.367, 1.914, 6.488], [4.869, 4.063, 5.837], [3.147, 2.774, 12.286], [4.868, 2.918, 8.171], [9.285, 6.987, 6.483], [3.149, 9.836, 9.04], [6.553, 3.727, 12.743], [9.59, 3.572, 8.809], [6.321, 9.27, 5.55], [4.022, 1.421, 12.213], [9.541, 9.507, 8.391], [1.124, 9.273, 12.823], [3.066, 2.214, 6.249], [2.815, 5.6, 10.587], [0.346, 6.641, 6.091], [4.927, 3.652, 21.224], [8.375, 3.661, 21.254], [10.156, -0.176, 21.672], [3.173, 0.089, 23.833], [6.676, -0.136, 21.674], [8.423, 9.181, 23.354], [4.875, 8.811, 21.274], [6.672, 6.776, 25.368], [10.34, 1.005, 19.86], [5.669, 4.628, 19.556], [10.108, 5.045, 21.697], [7.027, 4.025, 18.173], [10.172, 5.337, 23.844], [3.169, 3.963, 25.318], [8.426, 2.672, 24.941], [3.85, 8.7, 15.374], [4.924, 7.924, 24.938], [6.698, 5.073, 21.757], [1.424, 6.453, 23.552], [4.921, 1.207, 23.548], [4.923, 6.455, 23.55], [3.171, 9.213, 25.301], [6.716, 7.863, 21.582], [8.425, 9.029, 21.232], [4.956, 2.165, 19.715], [0.569, 2.8, 15.882], [10.059, 2.549, 21.159], [10.069, 7.78, 21.503], [10.171, 6.775, 25.367], [3.173, 5.336, 23.844], [3.218, -0.217, 21.699], [1.448, 3.689, 21.161], [5.033, -0.305, 19.804], [3.2, 2.535, 21.487], [6.672, 5.339, 23.842], [3.198, 1.026, 20.036], [10.177, 1.522, 25.361], [1.288, 5.101, 19.761], [8.423, 7.927, 24.939], [0.124, 1.044, 17.809], [8.428, 3.931, 23.362], [1.427, 1.207, 23.542], [1.418, 9.178, 23.354], [6.668, 2.421, 21.534], [6.675, 9.219, 25.31], [5.522, 3.728, 16.795], [4.928, 9.18, 23.355], [10.178, 3.965, 25.319], [1.348, 8.889, 21.277], [3.173, 1.519, 25.368], [8.417, 4.998, 19.721], [1.429, -0.217, 19.867], [4.918, 3.929, 23.362], [4.922, 2.672, 24.943], [6.178, 8.607, 17.098], [6.673, 3.966, 25.312], [2.937, 6.483, 19.748], [6.724, 6.4, 20.152], [10.136, 6.347, 20.016], [3.076, 7.781, 21.385], [8.421, 6.456, 23.55], [10.175, 0.088, 23.835], [6.673, 1.525, 25.364], [1.423, 7.922, 24.939], [6.673, 0.09, 23.836], [3.175, 6.773, 25.37], [10.172, 9.217, 25.31], [8.424, 1.206, 23.548], [8.924, 3.15, 14.014], [1.248, 7.58, 19.673], [1.426, 2.671, 24.94], [1.423, 3.927, 23.359], [8.397, 7.254, 17.271], [1.666, 0.257, 15.585], [2.945, 0.67, 17.965], [9.3, 2.692, 15.618], [1.686, 1.345, 16.876], [3.849, 4.403, 16.566], [2.78, 5.087, 15.177], [8.383, 0.079, 19.821], [1.541, 2.3, 19.667], [3.299, 5.065, 21.416], [6.424, 10.246, 14.889], [4.522, 7.846, 16.68], [5.451, 1.32, 12.946], [9.019, 3.334, 11.388], [8.584, 1.055, 15.87], [4.94, 7.225, 19.877], [7.797, 2.578, 19.373], [6.564, 1.03, 20.062], [3.34, 5.022, 18.11], [8.477, 3.833, 16.735], [6.559, 0.821, 17.875], [2.994, 2.81, 16.529], [4.827, 6.158, 16.156], [8.669, 9.126, 17.19], [7.034, 6.129, 17.938], [7.498, 2.495, 12.022], [7.807, 0.736, 12.848], [8.347, 7.663, 19.621], [3.296, 7.723, 17.962], [8.346, 6.873, 15.62], [7.255, -0.23, 16.6]]}, "run_times": ["melt and quench of 2 cells with the learned potential PET-MAD, 64 runs (175 atoms): 2,221 to 6,387 s each on 4 vCPUs (AMD EPYC, Intel Xeon).", "r²SCAN relaxation, 128 runs (175 atoms): 112 to 1,471 s each on 16 vCPUs (AMD EPYC, Intel Xeon).", "HSE06 single point, 4 runs (175 atoms): 628 to 1,194 s each on 16 vCPUs (AMD EPYC, Intel Xeon)."]}